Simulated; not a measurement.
{"formula": "TaRhIr", "space_group": "P6_3/mmc", "property": "optical response and colour of a metal", "method": {"name": "r²SCAN", "program": "dft", "known_error": "In our tests on 21 metals, its reflectance near 633 nm missed the measured one by 4 percentage points in the median, but by 19 to 28 in copper, TiN and AuAl₂, and in an earlier test by 38 in VN."}, "notes": ["The spectrum is that of independent particles, without local fields or spin–orbit coupling. The free electrons' damping isn't calculated, but taken as 0.1 eV. The transitions between bands are smeared by 0.1 eV, and their lifetimes, which would smooth peaks and dips, are left out.", "A reflectance is a flat surface's at normal incidence, and the colour is that of its mirror reflection in daylight. They and ε are means over polarisations. The film is free-standing and has that mean ε, and the sunlight is AM1.5G. The sphere is far smaller than the wavelength, and a value for a range is a mean over photon energy.", "The lowest plasmon is taken as the first energy at which ε₁ rises through zero with an ε₂ under 2, or under 5 if that zero is sharp. The strongest peak of energy loss can lie far higher. Over 8 eV ε₁ often grazes zero, so the plasmon can be many eV wide, and another zero could have counted. Its energy hasn't been tested against measurement."], "structure": {"cell": {"a": 4.391, "c": 5.454}, "sites": [["Ta", "2c", "1/3", "2/3", 0.25], ["Rh", "2d", "1/3", "2/3", 0.75], ["Ir", "2a", 0, 0, 0]], "relaxed_in": "r²SCAN", "starting_structure": "a calculated one from the Alexandria database"}, "values": {"unscreened_plasma_energy_of_free_electrons_eV": 3.9, "least_unscreened_plasma_energy_over_polarisations_eV": 3.17, "polarisation_of_plasmon_and_onset": "along c", "lowest_plasmon_eV": 10.7, "interband_onset_eV": null, "reflectance_percent": {"450 nm": 54, "550 nm": 57, "633 nm": 52, "650 nm": 51}, "permittivity_at_633_nm": {"ε1": 23, "ε2": 24}, "interband_ε2": {"0.5 eV": 52, "0.75 eV": 37, "1 eV": 25, "1.25 eV": 20, "1.5 eV": 20, "2 eV": 26, "3 eV": 25, "5 eV": 17}, "colour_CIELAB": {"L*": 80, "a*": -3, "b*": 2, "C*": 4}, "sunlight_absorbed_by_an_opaque_piece_percent": 45, "daylight_through_a_10_nm_film_percent": 13, "width_of_hyperbolic_range_eV": 0.0, "absorption_of_a_small_sphere_in_water_um2_per_um3": {"400 to 700 nm": 7.6, "700 to 1350 nm": 4.3}, "mean_interband_ε2_from_800_to_2500_nm": 29}, "ground_state": {"method": "r²SCAN", "program": "dft", "energy_above_hull_meV_per_atom": 82, "magnetic_order": "none"}, "notes_on_the_results": {"notes": ["The free electrons' plasma energy is 3.90 eV (3.2 across c and 5.1 along c). The plasmon is given for light polarised along c, where the crystal conducts best. That polarisation's ε₁ first rises through zero at 1.27 eV, but with an ε₂ of 24 that is too damped to count as a plasmon. The lowest zero that is sharp, or has little loss, is the plasmon at 10.70 eV.", "Up to 8 eV, the mean ε₂ of the transitions between bands has a local peak of 33 at 2.3 eV. For light polarised along c, the ε₂ of the transitions between bands is already over 1 at 0.3 eV, the lowest energy that is looked at, so no onset is given. A clear window, in which it stays under 1 just above the plasmon, is looked for only where the plasmon lies under 5 eV.", "At 633 nm, depending on the polarisation, it reflects 54% across c and 48% along c, a contrast of 6 points.", "The absorption of a small sphere of it in water has no strong, clear peak between 0.5 and 5 eV, but rises to 29 μm² per μm³ by 5 eV. The sphere's plasmon needs ε₁ near −3.5 and a small ε₂.", "From 3.70 eV to 4.11 eV, ε₁ is negative for one polarisation and positive for another, and that is the widest of several such stretches. But to count as hyperbolic it has to be larger in size than ε₂ in both, and no such range is 0.05 eV wide. Within that stretch it comes nearest at 3.78 eV, where ε is 5.0 + 29i across c and −4.1 + 23i along c."]}, "run_times": {"this_property": ["r²SCAN single point with independent-particle optics (6 atoms, 800 k-points, 107 bands, k·p interpolation between the k-points): 62 s on 4 vCPUs (Intel Xeon)."]}}